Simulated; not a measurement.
{"formula": "Zr3Ir2PdAl3", "space_group": "P-62m", "property": "plasma frequency and Fermi velocity", "method": {"name": "r²SCAN", "program": "The DFT code and BoltzTraP2 26.3.1", "known_error": "In our tests on 28 metals, its plasma frequencies missed the measured ones by 13% in the median and were mostly too high, most of all in the magnets Fe and FeSn, at 1.7 and 2.6 times the measured."}, "notes": ["BoltzTraP2 interpolated the bands from 120 irreducible k-points. The sums over the Fermi surface are at 300 K, without spin–orbit coupling. The plasma frequency is Drude's, unscreened. All electrons are taken to have one mean free path λ, which isn't calculated. Correlations that make electrons heavier are left out."], "values": {"plasma_frequency_eV": 3.64, "rms_fermi_velocity_1e5_m_per_s": 4.65, "resistivity_times_mean_free_path_1e-16_ohm_m2": 19.0, "lowest_plasma_frequency_eV": 1.76, "highest_plasma_frequency_eV": 5.79, "resistivity_times_mean_free_path_along_best_axis_1e-16_ohm_m2": 8.04, "resistivity_times_mean_free_path_along_worst_axis_1e-16_ohm_m2": 59.9}, "structure": {"cell": {"a": 7.218, "c": 3.472}, "sites": [["Zr", "3f", 0.4076, 0, 0], ["Ir", "2d", "1/3", "2/3", 0.5], ["Pd", "1a", 0, 0, 0], ["Al", "3g", 0.7398, 0, 0.5]], "relaxed_in": "r²SCAN", "starting_structure": "a calculated one from the Open Quantum Materials Database"}, "ground_state": {"method": "r²SCAN", "program": "dft", "energy_above_hull_meV_per_atom": 10, "magnetic_order": "none"}, "notes_on_the_results": {"notes": ["The plasma frequency is 1.76 eV in the ab plane and 5.79 along c, with a root mean square of 3.64. On their own k-mesh, these sums have 0.41 states per eV and atom at the Fermi level.", "The resistivity times λ is 59.9 × 10⁻¹⁶ Ω m² in the ab plane and 8.04 along c, with a harmonic mean of 19.0."]}, "run_times": {"this_property": ["r²SCAN single point with band energies, 2 runs (9 atoms, 396 k-points): 17 s (bands at 56 k-points) and 23 s (bands at 120 k-points) on 4 vCPUs (AMD EPYC).", "r²SCAN single point with band energies (9 atoms, 396 k-points, bands at 320 k-points): 14 s on 16 vCPUs (AMD EPYC).", "BoltzTraP2, band interpolation and Boltzmann transport, 2 runs (9 atoms, 6 bands): 3 s (56 irreducible k-points) and 5 s (120 irreducible k-points) on 4 vCPUs (AMD EPYC).", "Together these used 6.9 vCPU-minutes."]}}